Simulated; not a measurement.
{"formula": "LaIn3S6", "space_group": "P2_1/m", "property": "electric field gradients and quadrupole couplings", "method": {"name": "r²SCAN", "program": "dft", "known_error": "In our tests on 74 crystals, 83 quadrupole couplings of various elements lay typically 10% from the measured ones, and within 25% four times in five, though small ones can be far off."}, "notes": ["The gradients are for atoms at rest. Vzz is the tensor's principal value of largest size. A coupling is the size of eQVzz/h, for the isotope's tabulated quadrupole moment Q (Stone, IAEA, INDC(NDS)-0833, 2021). A site's number counts its element's sites in the structure's order.", "Spin–orbit coupling is left out, which can move the gradients at and beside In. In our tests it moved some heavy elements' by next to nothing, and Bi's in Bi₂Se₃ by over half.", "The remaining notes are on the crystal's structure and ground state.", "The gap in r²SCAN is typically 20 to 30% too narrow, by our tests."], "caution": "Some of these results are doubtful; see the notes after them.", "structure": {"cell": {"a": 11.044, "b": 3.921, "c": 11.359, "beta": 113.07}, "sites": [["La", "2e", 0.2094, 0.25, 0.0591], ["In", "2e", 0.3331, 0.25, 0.4487], ["In", "2e", 0.6015, 0.25, 0.1705], ["In", "2e", 0.9814, 0.25, 0.7028], ["S", "2e", 0.1028, 0.25, 0.4513], ["S", "2e", 0.2389, 0.25, 0.7923], ["S", "2e", 0.5585, 0.25, 0.3928], ["S", "2e", 0.5801, 0.25, 0.9246], ["S", "2e", 0.7555, 0.25, 0.7307], ["S", "2e", 0.9634, 0.25, 0.1074]], "relaxed_in": "r²SCAN", "starting_structure": "a calculated one from the Alexandria database"}, "values": {"sites": {"La": {"Vzz_1e21_V_per_m2": 4.79, "asymmetry": 0.5, "isotope": "139La", "quadrupole_coupling_size_MHz": 23.9, "highest_NQR_line_MHz": 4.99}, "In1": {"Vzz_1e21_V_per_m2": 4.49, "asymmetry": 0.67, "Vzz_axis": "along c", "isotope": "115In", "quadrupole_coupling_size_MHz": 83.8, "highest_NQR_line_MHz": 13.4}, "In2": {"Vzz_1e21_V_per_m2": 4.95, "asymmetry": 0.96, "Vzz_axis": "towards a neighbouring S", "isotope": "115In", "quadrupole_coupling_size_MHz": 92.4, "highest_NQR_line_MHz": 14.2}, "In3": {"Vzz_1e21_V_per_m2": 5.17, "asymmetry": 0.71, "Vzz_axis": "at 64° to its shortest bond (to S)", "isotope": "115In", "quadrupole_coupling_size_MHz": 96.5, "highest_NQR_line_MHz": 15.4}, "S1": {"Vzz_1e21_V_per_m2": -6.98, "asymmetry": 0.09, "isotope": "33S", "quadrupole_coupling_size_MHz": 11.7, "highest_NQR_line_MHz": 5.87}, "S2": {"Vzz_1e21_V_per_m2": -10.1, "asymmetry": 0.12, "isotope": "33S", "quadrupole_coupling_size_MHz": 17.0, "highest_NQR_line_MHz": 8.53}, "S3": {"Vzz_1e21_V_per_m2": -3.89, "asymmetry": 0.55, "isotope": "33S", "quadrupole_coupling_size_MHz": 6.53, "highest_NQR_line_MHz": 3.43}, "S4": {"Vzz_1e21_V_per_m2": -4.15, "asymmetry": 0.29, "isotope": "33S", "quadrupole_coupling_size_MHz": 6.96, "highest_NQR_line_MHz": 3.53}, "S5": {"Vzz_1e21_V_per_m2": 2.13, "asymmetry": 0.95, "isotope": "33S", "quadrupole_coupling_size_MHz": 3.58, "highest_NQR_line_MHz": 2.04}, "S6": {"Vzz_1e21_V_per_m2": -3.46, "asymmetry": 0.78, "isotope": "33S", "quadrupole_coupling_size_MHz": 5.81, "highest_NQR_line_MHz": 3.18}}}, "ground_state": {"method": "r²SCAN", "program": "dft", "energy_above_hull_meV_per_atom": 31, "magnetic_order": "none"}, "notes_on_the_results": {"notes": ["By Löwdin's projections, In1's p orbital along the axis of Vzz holds 0.50 electrons, and the two across it 0.51 each on average; In2's p orbital along the axis of Vzz holds 0.50 electrons, and the two across it 0.51 each on average; In3's p orbital along the axis of Vzz holds 0.49 electrons, and the two across it 0.52 each on average. These counts move charge from anions to cations, so they compare only between sites with like neighbours, and to about 0.03 electron. In our tests an imbalance of under 0.2 electron followed the gradient poorly.", "Where the asymmetry is near 1, Vzz's sign and axis say little."]}, "run_times": {"this_property": ["r²SCAN single point with electric field gradients (20 atoms, 90 k-points): 7 s on 16 vCPUs (AMD EPYC).", "r²SCAN single point (20 atoms, 90 k-points): 12 s on 16 vCPUs (AMD EPYC).", "Together these used 5.1 vCPU-minutes."]}}